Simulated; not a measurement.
{"material": "amorphous Sc₀.₇Be₀.₃O₀.₈₂N₀.₃₅ on GaN", "family": "amorphous insulators on GaN and silicon carbide", "design": {"channel": "GaN", "host": "Sc", "guest": "Be", "share": 0.3, "nitrogen": 0.3}, "what": "one periodic stack of amorphous Sc₀.₇Be₀.₃O₀.₈₂N₀.₃₅ and GaN(0001), with two interfaces", "formula": "Be18Ga120Sc41H18N143O54", "method": "Quenched from the melt with the learned potential PET-MAD, and partly relaxed in r²SCAN with the channel's inner planes held. The barriers use this stack's line-up, HSE06 edges for the channel, and dielectric-dependent PBE0 edges for the vibrating glass. The channel is two mirrored halves, whose backs are capped with hydrogen and face each other across a gap.", "check_against_measurements": {"summary": "Barriers for holes were compared with 18 photoemission values from three groups, mostly of simple oxides on GaN. A change of insulator within one group's values was 0.63 eV off, against 1.03 eV for predicting no change, but among the metal oxides alone it was hardly better than predicting no change. Barriers for electrons failed the same check (1.6 eV off, no better than no change), and oxynitrides, the interface's own dipole and the other properties are unchecked.", "properties": {"barrier for holes": {"bar": "missed, with an error in a change of 0.63 eV, where 0.5 was allowed and predicting no change gives 1.03", "least_change_taken_as_resolved": "0.65 eV"}}, "failed": {"barrier for electrons": "an error in a change of 1.63 eV, against a bar of 0.50 and 1.60 for predicting no change"}}, "known_limit": "Against 12 measured cases on GaN and SiC, ten of this method's conduction edges were within about 0.8 eV, as often high as low. MgO's was about 3 eV too low, and that of an oxide of Al and Ti 1.5 eV too high. So a change in the barrier for electrons between insulators was no better than predicting none.", "caveats": ["By our own rule, a cell is partly crystallised if its cations' strongest Bragg peak is over half a perfect crystal's. Glassy ones have 0.15 to 0.4 of it, and some lie between.", "The hybrid's gaps of these glasses can miss those of real films by about 2 eV either way. Silica's is 9.9 eV against a measured 8.9 (Afanas'ev and Stesmans, 2000), and MgO's barriers on GaN are 2.3 eV for holes and 0.1 for electrons, against a measured 1.2 and 2.8 (Supardan and colleagues, 2019)."], "quench_ps": 13.8, "partly_crystallised": false, "strongest_bragg_peak_of_the_cations": 0.377, "barriers_ev": {"electrons": 0.949, "holes": 0.266}, "r2scan_gap_at_one_k_point_ev": 1.948, "largest_force_left_ev_angstrom": 0.112, "structure_from_learned_potential": {"lattice_angstrom": [[9.567, 5.524, 0.0], [-9.567, 5.524, 0.0], [0.0, 0.0, 45.074]], "sites_fractional": [["Ga", 0.0032, 0.5023, 0.6196], ["Ga", 0.1727, 0.8329, 0.6251], ["Ga", 0.0051, 0.0005, 0.6244], ["Ga", 0.1675, 0.334, 0.6229], ["Ga", 0.3368, 0.6706, 0.6199], ["Ga", 0.3355, 0.1676, 0.623], ["Ga", 0.506, 0.505, 0.6228], ["Ga", 0.6668, 0.8338, 0.6272], ["Ga", 0.5057, 0.0054, 0.6219], ["Ga", 0.6705, 0.3393, 0.6235], ["Ga", 0.8399, 0.6722, 0.6223], ["Ga", 0.8375, 0.1717, 0.6218], ["N", 0.1702, 0.6697, 0.6075], ["N", 0.3362, 0.0012, 0.6088], ["N", 0.1697, 0.1682, 0.6086], ["N", 0.3382, 0.5027, 0.6081], ["N", 0.5054, 0.838, 0.609], ["N", 0.5013, 0.3359, 0.6092], ["N", 0.6716, 0.6716, 0.6097], ["N", 0.8343, 0.9989, 0.6097], ["N", 0.6688, 0.1717, 0.6081], ["N", 0.836, 0.5037, 0.6074], ["N", 0.0079, 0.8357, 0.6088], ["N", 0.0043, 0.3364, 0.607], ["Ga", 0.167, 0.6679, 0.5644], ["Ga", 0.3331, 0.9997, 0.5652], ["Ga", 0.1667, 0.1665, 0.5652], ["Ga", 0.3337, 0.4995, 0.5648], ["Ga", 0.5019, 0.8345, 0.5651], ["Ga", 0.5, 0.3334, 0.5653], ["Ga", 0.6675, 0.668, 0.5656], ["Ga", 0.8333, 0.999, 0.566], ["Ga", 0.667, 0.1676, 0.5648], ["Ga", 0.8331, 0.5003, 0.5645], ["Ga", 0.0016, 0.834, 0.5654], ["Ga", 0.0007, 0.3334, 0.5642], ["N", 0.0, 0.5, 0.5507], ["N", 0.1667, 0.8333, 0.5507], ["N", 0.0, 0.0, 0.5507], ["N", 0.1667, 0.3333, 0.5507], ["N", 0.3333, 0.6667, 0.5507], ["N", 0.3333, 0.1667, 0.5507], ["N", 0.5, 0.5, 0.5507], ["N", 0.6667, 0.8333, 0.5507], ["N", 0.5, 0.0, 0.5507], ["N", 0.6667, 0.3333, 0.5507], ["N", 0.8333, 0.6667, 0.5507], ["N", 0.8333, 0.1667, 0.5507], ["Ga", 0.0, 0.5, 0.5072], ["Ga", 0.1667, 0.8333, 0.5072], ["Ga", 0.0, 0.0, 0.5072], ["Ga", 0.1667, 0.3333, 0.5072], ["Ga", 0.3333, 0.6667, 0.5072], ["Ga", 0.3333, 0.1667, 0.5072], ["Ga", 0.5, 0.5, 0.5072], ["Ga", 0.6667, 0.8333, 0.5072], ["Ga", 0.5, 0.0, 0.5072], ["Ga", 0.6667, 0.3333, 0.5072], ["Ga", 0.8333, 0.6667, 0.5072], ["Ga", 0.8333, 0.1667, 0.5072], ["N", 0.1667, 0.6667, 0.493], ["N", 0.3333, 1.0, 0.493], ["N", 0.1667, 0.1667, 0.493], ["N", 0.3333, 0.5, 0.493], ["N", 0.5, 0.8333, 0.493], ["N", 0.5, 0.3333, 0.493], ["N", 0.6667, 0.6667, 0.493], ["N", 0.8333, 1.0, 0.493], ["N", 0.6667, 0.1667, 0.493], ["N", 0.8333, 0.5, 0.493], ["N", 0.0, 0.8333, 0.493], ["N", 1.0, 0.3333, 0.493], ["Ga", 0.1667, 0.6667, 0.4496], ["Ga", 0.3333, 1.0, 0.4496], ["Ga", 0.1667, 0.1667, 0.4496], ["Ga", 0.3333, 0.5, 0.4496], ["Ga", 0.5, 0.8333, 0.4496], ["Ga", 0.5, 0.3333, 0.4496], ["Ga", 0.6667, 0.6667, 0.4496], ["Ga", 0.8333, 1.0, 0.4496], ["Ga", 0.6667, 0.1667, 0.4496], ["Ga", 0.8333, 0.5, 0.4496], ["Ga", 0.0, 0.8333, 0.4496], ["Ga", 1.0, 0.3333, 0.4496], ["N", 0.0, 0.5, 0.4354], ["N", 0.1667, 0.8333, 0.4354], ["N", 0.0, 0.0, 0.4354], ["N", 0.1667, 0.3333, 0.4354], ["N", 0.3333, 0.6667, 0.4354], ["N", 0.3333, 0.1667, 0.4354], ["N", 0.5, 0.5, 0.4354], ["N", 0.6667, 0.8333, 0.4354], ["N", 0.5, 0.0, 0.4354], ["N", 0.6667, 0.3333, 0.4354], ["N", 0.8333, 0.6667, 0.4354], ["N", 0.8333, 0.1667, 0.4354], ["Ga", 0.0, 0.5, 0.392], ["Ga", 0.1667, 0.8333, 0.392], ["Ga", 0.0, 0.0, 0.392], ["Ga", 0.1667, 0.3333, 0.392], ["Ga", 0.3333, 0.6667, 0.392], ["Ga", 0.3333, 0.1667, 0.392], ["Ga", 0.5, 0.5, 0.392], ["Ga", 0.6667, 0.8333, 0.392], ["Ga", 0.5, 0.0, 0.392], ["Ga", 0.6667, 0.3333, 0.392], ["Ga", 0.8333, 0.6667, 0.392], ["Ga", 0.8333, 0.1667, 0.392], ["N", 0.1667, 0.6667, 0.3778], ["N", 0.3333, 1.0, 0.3778], ["N", 0.1667, 0.1667, 0.3778], ["N", 0.3333, 0.5, 0.3778], ["N", 0.5, 0.8333, 0.3778], ["N", 0.5, 0.3333, 0.3778], ["N", 0.6667, 0.6667, 0.3778], ["N", 0.8333, 1.0, 0.3778], ["N", 0.6667, 0.1667, 0.3778], ["N", 0.8333, 0.5, 0.3778], ["N", 0.0, 0.8333, 0.3778], ["N", 1.0, 0.3333, 0.3778], ["H", 0.3333, 1.0, 0.3552], ["H", 0.1667, 0.1667, 0.3552], ["H", 0.3333, 0.5, 0.3552], ["H", 0.5, 0.8333, 0.3552], ["H", 0.6667, 0.6667, 0.3552], ["H", 0.6667, 0.1667, 0.3552], ["H", 0.8333, 0.5, 0.3552], ["H", 0.0, 0.8333, 0.3552], ["H", 1.0, 0.3333, 0.3552], ["Ga", 0.0005, 0.5005, 0.9998], ["Ga", 0.1708, 0.8314, 0.0006], ["Ga", 0.0044, 0.9984, 0.9995], ["Ga", 0.1671, 0.3292, 0.0014], ["Ga", 0.3272, 0.6565, 0.9986], ["Ga", 0.3377, 0.1673, 0.0009], ["Ga", 0.5072, 0.5056, 0.9997], ["Ga", 0.6702, 0.8336, 0.9991], ["Ga", 0.5013, 0.9977, 0.0001], ["Ga", 0.6705, 0.3345, 0.0011], ["Ga", 0.8397, 0.6726, 0.0009], ["Ga", 0.8361, 0.1667, 0.9993], ["N", 0.1691, 0.6637, 0.0145], ["N", 0.3383, 0.9998, 0.0152], ["N", 0.1685, 0.1658, 0.0155], ["N", 0.3344, 0.4978, 0.0137], ["N", 0.4969, 0.8258, 0.0121], ["N", 0.5039, 0.3367, 0.0143], ["N", 0.6726, 0.6713, 0.0149], ["N", 0.836, 0.0002, 0.0133], ["N", 0.6684, 0.1651, 0.014], ["N", 0.8351, 0.5024, 0.0145], ["N", 0.0054, 0.8343, 0.0154], ["N", 0.0012, 0.3325, 0.0139], ["Ga", 0.1672, 0.6665, 0.0577], ["Ga", 0.3339, 1.0, 0.0578], ["Ga", 0.1667, 0.1661, 0.058], ["Ga", 0.3336, 0.5, 0.0575], ["Ga", 0.4994, 0.8319, 0.0569], ["Ga", 0.5003, 0.3337, 0.0576], ["Ga", 0.6678, 0.6676, 0.0577], ["Ga", 0.8341, 0.0001, 0.057], ["Ga", 0.6669, 0.1663, 0.0575], ["Ga", 0.8337, 0.5007, 0.0577], ["Ga", 0.0008, 0.8338, 0.058], ["Ga", 1.0, 0.3331, 0.0575], ["N", 0.0, 0.5, 0.0718], ["N", 0.1667, 0.8333, 0.0718], ["N", 0.0, 0.0, 0.0718], ["N", 0.1667, 0.3333, 0.0718], ["N", 0.3333, 0.6667, 0.0718], ["N", 0.3333, 0.1667, 0.0718], ["N", 0.5, 0.5, 0.0718], ["N", 0.6667, 0.8333, 0.0718], ["N", 0.5, 0.0, 0.0718], ["N", 0.6667, 0.3333, 0.0718], ["N", 0.8333, 0.6667, 0.0718], ["N", 0.8333, 0.1667, 0.0718], ["Ga", 0.0, 0.5, 0.1152], ["Ga", 0.1667, 0.8333, 0.1152], ["Ga", 0.0, 0.0, 0.1152], ["Ga", 0.1667, 0.3333, 0.1152], ["Ga", 0.3333, 0.6667, 0.1152], ["Ga", 0.3333, 0.1667, 0.1152], ["Ga", 0.5, 0.5, 0.1152], ["Ga", 0.6667, 0.8333, 0.1152], ["Ga", 0.5, 0.0, 0.1152], ["Ga", 0.6667, 0.3333, 0.1152], ["Ga", 0.8333, 0.6667, 0.1152], ["Ga", 0.8333, 0.1667, 0.1152], ["N", 0.1667, 0.6667, 0.1294], ["N", 0.3333, 1.0, 0.1294], ["N", 0.1667, 0.1667, 0.1294], ["N", 0.3333, 0.5, 0.1294], ["N", 0.5, 0.8333, 0.1294], ["N", 0.5, 0.3333, 0.1294], ["N", 0.6667, 0.6667, 0.1294], ["N", 0.8333, 1.0, 0.1294], ["N", 0.6667, 0.1667, 0.1294], ["N", 0.8333, 0.5, 0.1294], ["N", 0.0, 0.8333, 0.1294], ["N", 1.0, 0.3333, 0.1294], ["Ga", 0.1667, 0.6667, 0.1729], ["Ga", 0.3333, 1.0, 0.1729], ["Ga", 0.1667, 0.1667, 0.1729], ["Ga", 0.3333, 0.5, 0.1729], ["Ga", 0.5, 0.8333, 0.1729], ["Ga", 0.5, 0.3333, 0.1729], ["Ga", 0.6667, 0.6667, 0.1729], ["Ga", 0.8333, 1.0, 0.1729], ["Ga", 0.6667, 0.1667, 0.1729], ["Ga", 0.8333, 0.5, 0.1729], ["Ga", 0.0, 0.8333, 0.1729], ["Ga", 1.0, 0.3333, 0.1729], ["N", 0.0, 0.5, 0.1871], ["N", 0.1667, 0.8333, 0.1871], ["N", 0.0, 0.0, 0.1871], ["N", 0.1667, 0.3333, 0.1871], ["N", 0.3333, 0.6667, 0.1871], ["N", 0.3333, 0.1667, 0.1871], ["N", 0.5, 0.5, 0.1871], ["N", 0.6667, 0.8333, 0.1871], ["N", 0.5, 0.0, 0.1871], ["N", 0.6667, 0.3333, 0.1871], ["N", 0.8333, 0.6667, 0.1871], ["N", 0.8333, 0.1667, 0.1871], ["Ga", 0.0, 0.5, 0.2305], ["Ga", 0.1667, 0.8333, 0.2305], ["Ga", 0.0, 0.0, 0.2305], ["Ga", 0.1667, 0.3333, 0.2305], ["Ga", 0.3333, 0.6667, 0.2305], ["Ga", 0.3333, 0.1667, 0.2305], ["Ga", 0.5, 0.5, 0.2305], ["Ga", 0.6667, 0.8333, 0.2305], ["Ga", 0.5, 0.0, 0.2305], ["Ga", 0.6667, 0.3333, 0.2305], ["Ga", 0.8333, 0.6667, 0.2305], ["Ga", 0.8333, 0.1667, 0.2305], ["N", 0.1667, 0.6667, 0.2447], ["N", 0.3333, 1.0, 0.2447], ["N", 0.1667, 0.1667, 0.2447], ["N", 0.3333, 0.5, 0.2447], ["N", 0.5, 0.8333, 0.2447], ["N", 0.5, 0.3333, 0.2447], ["N", 0.6667, 0.6667, 0.2447], ["N", 0.8333, 1.0, 0.2447], ["N", 0.6667, 0.1667, 0.2447], ["N", 0.8333, 0.5, 0.2447], ["N", 0.0, 0.8333, 0.2447], ["N", 1.0, 0.3333, 0.2447], ["H", 0.3333, 1.0, 0.2673], ["H", 0.1667, 0.1667, 0.2673], ["H", 0.3333, 0.5, 0.2673], ["H", 0.5, 0.8333, 0.2673], ["H", 0.6667, 0.6667, 0.2673], ["H", 0.6667, 0.1667, 0.2673], ["H", 0.8333, 0.5, 0.2673], ["H", 0.0, 0.8333, 0.2673], ["H", 1.0, 0.3333, 0.2673], ["Sc", 0.3357, 0.832, 0.934], ["Sc", 0.5338, 0.3803, 0.6913], ["O", 0.3544, 0.0079, 0.9086], ["Sc", 0.0205, 0.8286, 0.6858], ["O", 0.8509, 0.8388, 0.7235], ["Sc", 0.6598, 0.4927, 0.9349], ["Sc", 0.822, 0.6792, 0.8804], ["Be", 0.1217, 0.5003, 0.9411], ["O", 0.861, 0.6622, 0.6643], ["Be", 0.9388, 0.8556, 0.9429], ["Be", 0.2562, 0.7287, 0.8742], ["N", 0.0414, 0.004, 0.9579], ["Sc", 0.0523, 0.2875, 0.7865], ["Be", 0.1734, 0.6475, 0.6751], ["N", 0.2564, 0.4577, 0.8019], ["O", 0.6453, 0.3472, 0.8012], ["N", 0.0793, 0.293, 0.8536], ["O", 0.9889, 0.159, 0.7114], ["O", 0.8746, 0.0659, 0.8909], ["Sc", 0.6833, 0.0065, 0.9327], ["N", 0.0522, 0.8681, 0.7755], ["O", 0.7096, 0.0578, 0.7152], ["Sc", 0.0811, 0.234, 0.8958], ["Sc", 0.8419, 0.0135, 0.6808], ["Be", 0.3029, 0.9066, 0.8279], ["O", 0.8766, 0.5163, 0.7682], ["O", 0.2242, 0.6915, 0.7631], ["N", 0.6511, 0.8322, 0.6701], ["Be", 0.6242, 0.6988, 0.9423], ["N", 0.012, 0.9954, 0.6662], ["Sc", 0.842, 0.1552, 0.8482], ["Sc", 0.1323, 0.1287, 0.8345], ["N", 0.7686, 0.6907, 0.796], ["Sc", 0.6821, 0.3492, 0.8766], ["Sc", 0.7328, 0.8352, 0.8167], ["N", 0.478, 0.6869, 0.7247], ["O", 0.8551, 0.699, 0.9591], ["O", 0.6775, 0.8435, 0.957], ["O", 0.3823, 0.8519, 0.8082], ["Be", 0.1758, 0.1639, 0.9564], ["O", 0.917, 0.0141, 0.8338], ["Sc", 0.221, 0.8758, 0.7434], ["N", 0.3162, 0.1493, 0.9591], ["O", 0.5293, 0.6302, 0.8373], ["N", 0.1866, 0.3555, 0.6648], ["N", 0.4305, 0.9214, 0.7303], ["Be", 0.8601, 0.1359, 0.731], ["Be", 0.3085, 0.3383, 0.7976], ["Sc", 0.0047, 0.0033, 0.7486], ["O", 0.4363, 0.3502, 0.7799], ["Sc", 0.4456, 0.1995, 0.8102], ["O", 0.6749, 0.3362, 0.9594], ["Be", 0.5878, 0.0506, 0.7361], ["O", 0.1537, 0.171, 0.788], ["Sc", 0.373, 0.2429, 0.8787], ["O", 0.5091, 0.9931, 0.958], ["Be", 0.3341, 0.5044, 0.6655], ["O", 0.8302, 0.5133, 0.9084], ["O", 0.8239, 0.1683, 0.9577], ["Sc", 0.3117, 0.4579, 0.8465], ["O", 0.3026, 0.3811, 0.8948], ["O", 0.723, 0.5171, 0.8503], ["O", 0.0027, 0.5214, 0.662], ["Sc", 0.4462, 0.7957, 0.7587], ["O", 0.7644, 0.8101, 0.8631], ["Sc", 0.8476, 0.3361, 0.934], ["Sc", 0.2925, 0.489, 0.7297], ["O", 0.8554, 0.353, 0.718], ["O", 0.3394, 0.1455, 0.6654], ["O", 0.1823, 0.3096, 0.959], ["Be", 0.191, 0.9946, 0.79], ["O", 0.3349, 0.0606, 0.7738], ["N", 0.0355, 0.5743, 0.8239], ["O", 0.3257, 0.6514, 0.6621], ["Be", 0.5402, 0.9128, 0.817], ["O", 0.2842, 0.6075, 0.9517], ["Sc", 0.1507, 0.9019, 0.8835], ["O", 0.3046, 0.8721, 0.8605], ["Sc", 0.2248, 0.6274, 0.8068], ["O", 0.8839, 0.0949, 0.7629], ["Be", 0.8732, 0.9624, 0.8676], ["O", 0.6818, 0.5379, 0.7224], ["Sc", 0.3655, 0.2157, 0.7437], ["Sc", 0.0441, 0.4648, 0.8657], ["Be", 0.8485, 0.5132, 0.6673], ["Be", 0.3411, 0.9977, 0.6693], ["O", 0.1589, 0.0937, 0.8796], ["Sc", 0.0381, 0.54, 0.7392], ["Sc", 0.6867, 0.1982, 0.684], ["O", 0.2731, 0.6152, 0.8595], ["Sc", 0.8491, 0.6802, 0.7499], ["Sc", 0.4913, 0.1699, 0.9365], ["N", 0.6179, 0.9478, 0.8487], ["O", 0.4876, 0.516, 0.6655], ["Sc", 0.6442, 0.6915, 0.7022], ["O", 0.0946, 0.3963, 0.7508], ["N", 0.3528, 0.2989, 0.8344], ["N", 0.3375, 0.3412, 0.7157], ["N", 0.5289, 0.5453, 0.9588], ["Sc", 0.3474, 0.4618, 0.9365], ["O", 0.1664, 0.7112, 0.9025], ["O", 0.5062, 0.1784, 0.855], ["Sc", 0.6071, 0.5128, 0.8135], ["O", 0.6629, 0.1487, 0.7631], ["Sc", 0.1815, 0.1807, 0.6869], ["O", 0.0547, 0.3996, 0.9123], ["O", 0.9968, 0.7884, 0.8545], ["N", 0.6917, 0.3727, 0.6652], ["O", 0.8519, 0.2229, 0.8048], ["Sc", 0.9689, 0.7254, 0.8119], ["Sc", 0.0086, 0.6694, 0.9357], ["N", 0.9952, 0.4993, 0.9585], ["N", 0.2028, 0.8304, 0.6685], ["Sc", 0.7109, 0.342, 0.7486], ["Sc", 0.5112, 0.0158, 0.877], ["O", 0.9766, 0.819, 0.9115], ["O", 0.1759, 0.0339, 0.7234], ["O", 0.4959, 0.0166, 0.6652], ["O", 0.6343, 0.9179, 0.7899], ["N", 0.1799, 0.8344, 0.9587], ["O", 0.5412, 0.2401, 0.7213], ["O", 0.5057, 0.8535, 0.906], ["O", 0.6538, 0.6665, 0.9099], ["O", 0.2327, 0.0002, 0.8241], ["Sc", 0.4733, 0.8304, 0.6901], ["Be", 0.1871, 0.9852, 0.955], ["Sc", 0.013, 0.3508, 0.6854], ["Sc", 0.8395, 0.4002, 0.8149], ["N", 0.8402, 0.3316, 0.8581], ["Sc", 0.5687, 0.7595, 0.8735], ["O", 0.1639, 0.5561, 0.7048], ["O", 0.6617, 0.1607, 0.9085], ["Be", 0.7532, 0.0944, 0.7804], ["N", 0.531, 0.3336, 0.9083], ["N", 0.8438, 0.1895, 0.6631], ["O", 0.0299, 0.7175, 0.724]]}, "structure_after_r2scan": {"lattice_angstrom": [[9.567, 5.524, 0.0], [-9.567, 5.524, 0.0], [0.0, 0.0, 45.074]], "sites_fractional": [["Ga", 0.0007, 0.5019, 0.6197], ["Ga", 0.1704, 0.8324, 0.625], ["Ga", 0.0017, 0.0008, 0.6242], ["Ga", 0.1653, 0.3343, 0.6226], ["Ga", 0.3337, 0.6694, 0.6201], ["Ga", 0.3325, 0.1673, 0.6227], ["Ga", 0.5025, 0.5055, 0.623], ["Ga", 0.6633, 0.8345, 0.6271], ["Ga", 0.503, 0.0059, 0.6218], ["Ga", 0.6678, 0.3403, 0.6236], ["Ga", 0.838, 0.6723, 0.6221], ["Ga", 0.835, 0.1725, 0.6221], ["N", 0.1677, 0.669, 0.6075], ["N", 0.3338, 0.0013, 0.6085], ["N", 0.1673, 0.1681, 0.6084], ["N", 0.3361, 0.5031, 0.6078], ["N", 0.5016, 0.8377, 0.609], ["N", 0.4985, 0.3365, 0.6093], ["N", 0.6693, 0.6717, 0.6099], ["N", 0.8315, 0.9998, 0.6097], ["N", 0.6665, 0.1724, 0.6082], ["N", 0.8342, 0.504, 0.6073], ["N", 0.0058, 0.8361, 0.6087], ["N", 0.0017, 0.3367, 0.607], ["Ga", 0.1668, 0.6678, 0.5645], ["Ga", 0.3329, 0.9997, 0.5652], ["Ga", 0.1665, 0.1665, 0.5653], ["Ga", 0.3336, 0.4997, 0.5648], ["Ga", 0.5015, 0.8345, 0.5653], ["Ga", 0.4997, 0.3336, 0.5654], ["Ga", 0.6672, 0.668, 0.5657], ["Ga", 0.8329, 0.9992, 0.5661], ["Ga", 0.6668, 0.1677, 0.565], ["Ga", 0.833, 0.5004, 0.5645], ["Ga", 0.0015, 0.8342, 0.5655], ["Ga", 0.0004, 0.3334, 0.5643], ["N", 0.0, 0.5, 0.5507], ["N", 0.1667, 0.8333, 0.5507], ["N", 0.0, 0.0, 0.5507], ["N", 0.1667, 0.3333, 0.5507], ["N", 0.3333, 0.6667, 0.5507], ["N", 0.3333, 0.1667, 0.5507], ["N", 0.5, 0.5, 0.5507], ["N", 0.6667, 0.8333, 0.5507], ["N", 0.5, 0.0, 0.5507], ["N", 0.6667, 0.3333, 0.5507], ["N", 0.8333, 0.6667, 0.5507], ["N", 0.8333, 0.1667, 0.5507], ["Ga", 0.0, 0.5, 0.5072], ["Ga", 0.1667, 0.8333, 0.5072], ["Ga", 0.0, 0.0, 0.5072], ["Ga", 0.1667, 0.3333, 0.5072], ["Ga", 0.3333, 0.6667, 0.5072], ["Ga", 0.3333, 0.1667, 0.5072], ["Ga", 0.5, 0.5, 0.5072], ["Ga", 0.6667, 0.8333, 0.5072], ["Ga", 0.5, 0.0, 0.5072], ["Ga", 0.6667, 0.3333, 0.5072], ["Ga", 0.8333, 0.6667, 0.5072], ["Ga", 0.8333, 0.1667, 0.5072], ["N", 0.1667, 0.6667, 0.493], ["N", 0.3333, 1.0, 0.493], ["N", 0.1667, 0.1667, 0.493], ["N", 0.3333, 0.5, 0.493], ["N", 0.5, 0.8333, 0.493], ["N", 0.5, 0.3333, 0.493], ["N", 0.6667, 0.6667, 0.493], ["N", 0.8333, 1.0, 0.493], ["N", 0.6667, 0.1667, 0.493], ["N", 0.8333, 0.5, 0.493], ["N", 0.0, 0.8333, 0.493], ["N", 1.0, 0.3333, 0.493], ["Ga", 0.1667, 0.6667, 0.4496], ["Ga", 0.3333, 1.0, 0.4496], ["Ga", 0.1667, 0.1667, 0.4496], ["Ga", 0.3333, 0.5, 0.4496], ["Ga", 0.5, 0.8333, 0.4496], ["Ga", 0.5, 0.3333, 0.4496], ["Ga", 0.6667, 0.6667, 0.4496], ["Ga", 0.8333, 1.0, 0.4496], ["Ga", 0.6667, 0.1667, 0.4496], ["Ga", 0.8333, 0.5, 0.4496], ["Ga", 0.0, 0.8333, 0.4496], ["Ga", 1.0, 0.3333, 0.4496], ["N", 0.0, 0.5, 0.4354], ["N", 0.1667, 0.8333, 0.4354], ["N", 0.0, 0.0, 0.4354], ["N", 0.1667, 0.3333, 0.4354], ["N", 0.3333, 0.6667, 0.4354], ["N", 0.3333, 0.1667, 0.4354], ["N", 0.5, 0.5, 0.4354], ["N", 0.6667, 0.8333, 0.4354], ["N", 0.5, 0.0, 0.4354], ["N", 0.6667, 0.3333, 0.4354], ["N", 0.8333, 0.6667, 0.4354], ["N", 0.8333, 0.1667, 0.4354], ["Ga", 0.0, 0.5, 0.392], ["Ga", 0.1667, 0.8333, 0.392], ["Ga", 0.0, 0.0, 0.392], ["Ga", 0.1667, 0.3333, 0.392], ["Ga", 0.3333, 0.6667, 0.392], ["Ga", 0.3333, 0.1667, 0.392], ["Ga", 0.5, 0.5, 0.392], ["Ga", 0.6667, 0.8333, 0.392], ["Ga", 0.5, 0.0, 0.392], ["Ga", 0.6667, 0.3333, 0.392], ["Ga", 0.8333, 0.6667, 0.392], ["Ga", 0.8333, 0.1667, 0.392], ["N", 0.1667, 0.6667, 0.3778], ["N", 0.3333, 1.0, 0.3778], ["N", 0.1667, 0.1667, 0.3778], ["N", 0.3333, 0.5, 0.3778], ["N", 0.5, 0.8333, 0.3778], ["N", 0.5, 0.3333, 0.3778], ["N", 0.6667, 0.6667, 0.3778], ["N", 0.8333, 1.0, 0.3778], ["N", 0.6667, 0.1667, 0.3778], ["N", 0.8333, 0.5, 0.3778], ["N", 0.0, 0.8333, 0.3778], ["N", 1.0, 0.3333, 0.3778], ["H", 0.3333, 1.0, 0.3552], ["H", 0.1667, 0.1667, 0.3552], ["H", 0.3333, 0.5, 0.3552], ["H", 0.5, 0.8333, 0.3552], ["H", 0.6667, 0.6667, 0.3552], ["H", 0.6667, 0.1667, 0.3552], ["H", 0.8333, 0.5, 0.3552], ["H", 0.0, 0.8333, 0.3552], ["H", 1.0, 0.3333, 0.3552], ["Ga", 0.9965, 0.4972, 0.9989], ["Ga", 0.1668, 0.8283, 0.0001], ["Ga", 0.0003, 0.9951, 0.9991], ["Ga", 0.1641, 0.3269, 0.0008], ["Ga", 0.3258, 0.6559, 0.0001], ["Ga", 0.3342, 0.1642, 0.0005], ["Ga", 0.5034, 0.5027, 0.9994], ["Ga", 0.6671, 0.8308, 0.9987], ["Ga", 0.4978, 0.9955, 0.9999], ["Ga", 0.6667, 0.3318, 0.0006], ["Ga", 0.8356, 0.6698, 0.0006], ["Ga", 0.8322, 0.164, 0.9987], ["N", 0.1653, 0.6607, 0.0143], ["N", 0.3347, 0.9966, 0.0149], ["N", 0.165, 0.1633, 0.0152], ["N", 0.331, 0.4953, 0.0138], ["N", 0.4956, 0.8251, 0.0124], ["N", 0.5007, 0.334, 0.014], ["N", 0.6692, 0.6689, 0.0146], ["N", 0.8327, 0.9981, 0.0129], ["N", 0.6655, 0.163, 0.0138], ["N", 0.8319, 0.4999, 0.0141], ["N", 0.0018, 0.8315, 0.0152], ["N", 0.9982, 0.3299, 0.0134], ["Ga", 0.1664, 0.6661, 0.0576], ["Ga", 0.3335, 0.9996, 0.0577], ["Ga", 0.1663, 0.1659, 0.0578], ["Ga", 0.3331, 0.4992, 0.0576], ["Ga", 0.4996, 0.8323, 0.0571], ["Ga", 0.5, 0.3335, 0.0574], ["Ga", 0.6675, 0.6673, 0.0576], ["Ga", 0.8338, 0.9999, 0.0568], ["Ga", 0.6666, 0.1662, 0.0574], ["Ga", 0.8333, 0.5005, 0.0574], ["Ga", 0.0003, 0.8335, 0.0578], ["Ga", 0.9996, 0.3328, 0.0571], ["N", 0.0, 0.5, 0.0718], ["N", 0.1667, 0.8333, 0.0718], ["N", 0.0, 0.0, 0.0718], ["N", 0.1667, 0.3333, 0.0718], ["N", 0.3333, 0.6667, 0.0718], ["N", 0.3333, 0.1667, 0.0718], ["N", 0.5, 0.5, 0.0718], ["N", 0.6667, 0.8333, 0.0718], ["N", 0.5, 0.0, 0.0718], ["N", 0.6667, 0.3333, 0.0718], ["N", 0.8333, 0.6667, 0.0718], ["N", 0.8333, 0.1667, 0.0718], ["Ga", 0.0, 0.5, 0.1152], ["Ga", 0.1667, 0.8333, 0.1152], ["Ga", 0.0, 0.0, 0.1152], ["Ga", 0.1667, 0.3333, 0.1152], ["Ga", 0.3333, 0.6667, 0.1152], ["Ga", 0.3333, 0.1667, 0.1152], ["Ga", 0.5, 0.5, 0.1152], ["Ga", 0.6667, 0.8333, 0.1152], ["Ga", 0.5, 0.0, 0.1152], ["Ga", 0.6667, 0.3333, 0.1152], ["Ga", 0.8333, 0.6667, 0.1152], ["Ga", 0.8333, 0.1667, 0.1152], ["N", 0.1667, 0.6667, 0.1294], ["N", 0.3333, 1.0, 0.1294], ["N", 0.1667, 0.1667, 0.1294], ["N", 0.3333, 0.5, 0.1294], ["N", 0.5, 0.8333, 0.1294], ["N", 0.5, 0.3333, 0.1294], ["N", 0.6667, 0.6667, 0.1294], ["N", 0.8333, 1.0, 0.1294], ["N", 0.6667, 0.1667, 0.1294], ["N", 0.8333, 0.5, 0.1294], ["N", 0.0, 0.8333, 0.1294], ["N", 1.0, 0.3333, 0.1294], ["Ga", 0.1667, 0.6667, 0.1729], ["Ga", 0.3333, 1.0, 0.1729], ["Ga", 0.1667, 0.1667, 0.1729], ["Ga", 0.3333, 0.5, 0.1729], ["Ga", 0.5, 0.8333, 0.1729], ["Ga", 0.5, 0.3333, 0.1729], ["Ga", 0.6667, 0.6667, 0.1729], ["Ga", 0.8333, 1.0, 0.1729], ["Ga", 0.6667, 0.1667, 0.1729], ["Ga", 0.8333, 0.5, 0.1729], ["Ga", 0.0, 0.8333, 0.1729], ["Ga", 1.0, 0.3333, 0.1729], ["N", 0.0, 0.5, 0.1871], ["N", 0.1667, 0.8333, 0.1871], ["N", 0.0, 0.0, 0.1871], ["N", 0.1667, 0.3333, 0.1871], ["N", 0.3333, 0.6667, 0.1871], ["N", 0.3333, 0.1667, 0.1871], ["N", 0.5, 0.5, 0.1871], ["N", 0.6667, 0.8333, 0.1871], ["N", 0.5, 0.0, 0.1871], ["N", 0.6667, 0.3333, 0.1871], ["N", 0.8333, 0.6667, 0.1871], ["N", 0.8333, 0.1667, 0.1871], ["Ga", 0.0, 0.5, 0.2305], ["Ga", 0.1667, 0.8333, 0.2305], ["Ga", 0.0, 0.0, 0.2305], ["Ga", 0.1667, 0.3333, 0.2305], ["Ga", 0.3333, 0.6667, 0.2305], ["Ga", 0.3333, 0.1667, 0.2305], ["Ga", 0.5, 0.5, 0.2305], ["Ga", 0.6667, 0.8333, 0.2305], ["Ga", 0.5, 0.0, 0.2305], ["Ga", 0.6667, 0.3333, 0.2305], ["Ga", 0.8333, 0.6667, 0.2305], ["Ga", 0.8333, 0.1667, 0.2305], ["N", 0.1667, 0.6667, 0.2447], ["N", 0.3333, 1.0, 0.2447], ["N", 0.1667, 0.1667, 0.2447], ["N", 0.3333, 0.5, 0.2447], ["N", 0.5, 0.8333, 0.2447], ["N", 0.5, 0.3333, 0.2447], ["N", 0.6667, 0.6667, 0.2447], ["N", 0.8333, 1.0, 0.2447], ["N", 0.6667, 0.1667, 0.2447], ["N", 0.8333, 0.5, 0.2447], ["N", 0.0, 0.8333, 0.2447], ["N", 1.0, 0.3333, 0.2447], ["H", 0.3333, 1.0, 0.2673], ["H", 0.1667, 0.1667, 0.2673], ["H", 0.3333, 0.5, 0.2673], ["H", 0.5, 0.8333, 0.2673], ["H", 0.6667, 0.6667, 0.2673], ["H", 0.6667, 0.1667, 0.2673], ["H", 0.8333, 0.5, 0.2673], ["H", 0.0, 0.8333, 0.2673], ["H", 1.0, 0.3333, 0.2673], ["Sc", 0.3249, 0.8216, 0.9334], ["Sc", 0.5374, 0.3932, 0.6923], ["O", 0.343, 1.0, 0.9081], ["Sc", 0.0172, 0.831, 0.6857], ["O", 0.8433, 0.8447, 0.7232], ["Sc", 0.6496, 0.4847, 0.9346], ["Sc", 0.811, 0.6701, 0.8793], ["Be", 0.1135, 0.4942, 0.9394], ["O", 0.8624, 0.6643, 0.6636], ["Be", 0.9302, 0.8491, 0.9426], ["Be", 0.2444, 0.7211, 0.8737], ["N", 0.0345, 0.9984, 0.9572], ["Sc", 0.0413, 0.2874, 0.7879], ["Be", 0.1655, 0.644, 0.6753], ["N", 0.2502, 0.4567, 0.8007], ["O", 0.6342, 0.3401, 0.7991], ["N", 0.069, 0.2854, 0.8519], ["O", 0.9833, 0.1611, 0.7118], ["O", 0.8656, 0.0587, 0.8898], ["Sc", 0.6693, 0.9982, 0.9327], ["N", 0.0391, 0.8658, 0.7748], ["O", 0.7044, 0.0603, 0.7151], ["Sc", 0.0709, 0.2259, 0.8947], ["Sc", 0.8345, 0.0134, 0.6816], ["Be", 0.2938, 0.9034, 0.8276], ["O", 0.8687, 0.5197, 0.7681], ["O", 0.217, 0.6923, 0.7631], ["N", 0.6429, 0.8344, 0.6697], ["Be", 0.6149, 0.6918, 0.9421], ["N", 0.0042, 0.9958, 0.6659], ["Sc", 0.8293, 0.1468, 0.8481], ["Sc", 0.1202, 0.1225, 0.8338], ["N", 0.7562, 0.6843, 0.7956], ["Sc", 0.6715, 0.34, 0.8767], ["Sc", 0.7187, 0.8273, 0.8167], ["N", 0.4675, 0.6896, 0.7248], ["O", 0.8467, 0.6939, 0.9587], ["O", 0.6695, 0.8371, 0.9566], ["O", 0.375, 0.8524, 0.8078], ["Be", 0.1689, 0.1579, 0.9568], ["O", 0.905, 0.0051, 0.833], ["Sc", 0.2108, 0.8755, 0.7431], ["N", 0.3075, 0.1415, 0.959], ["O", 0.5197, 0.6239, 0.837], ["N", 0.1808, 0.3546, 0.6642], ["N", 0.4221, 0.9239, 0.729], ["Be", 0.854, 0.1408, 0.7313], ["Be", 0.2963, 0.3312, 0.7968], ["Sc", 0.9971, 0.0085, 0.7481], ["O", 0.426, 0.3465, 0.7791], ["Sc", 0.4348, 0.1926, 0.8092], ["O", 0.6654, 0.3289, 0.9589], ["Be", 0.5814, 0.0502, 0.7355], ["O", 0.1444, 0.1722, 0.7878], ["Sc", 0.3623, 0.2364, 0.878], ["O", 0.4992, 0.9848, 0.9578], ["Be", 0.328, 0.5034, 0.6671], ["O", 0.8189, 0.5061, 0.9079], ["O", 0.8137, 0.1613, 0.9571], ["Sc", 0.3028, 0.4523, 0.8457], ["O", 0.2914, 0.3731, 0.8937], ["O", 0.7161, 0.5054, 0.8487], ["O", 0.9994, 0.521, 0.6619], ["Sc", 0.4385, 0.8014, 0.7587], ["O", 0.7538, 0.8022, 0.8627], ["Sc", 0.8386, 0.3281, 0.9332], ["Sc", 0.2857, 0.4896, 0.7332], ["O", 0.8474, 0.3521, 0.7184], ["O", 0.3288, 0.1409, 0.6648], ["O", 0.1777, 0.3043, 0.9586], ["Be", 0.1797, 0.989, 0.7895], ["O", 0.3216, 0.0563, 0.7728], ["N", 0.0255, 0.5646, 0.823], ["O", 0.3178, 0.649, 0.6621], ["Be", 0.532, 0.911, 0.8166], ["O", 0.2754, 0.6003, 0.9483], ["Sc", 0.1385, 0.8942, 0.8831], ["O", 0.2915, 0.8636, 0.8599], ["Sc", 0.2181, 0.6255, 0.8068], ["O", 0.8755, 0.0973, 0.7629], ["Be", 0.8621, 0.9543, 0.8667], ["O", 0.6782, 0.5476, 0.7211], ["Sc", 0.3573, 0.2149, 0.7428], ["Sc", 0.0351, 0.4587, 0.8653], ["Be", 0.8473, 0.5156, 0.6673], ["Be", 0.3359, 0.9988, 0.6691], ["O", 0.1493, 0.087, 0.8788], ["Sc", 0.0291, 0.5393, 0.7395], ["Sc", 0.6821, 0.2021, 0.6846], ["O", 0.2622, 0.6087, 0.8587], ["Sc", 0.8432, 0.6839, 0.7495], ["Sc", 0.4809, 0.1616, 0.9362], ["N", 0.6076, 0.9413, 0.8485], ["O", 0.4817, 0.5169, 0.6653], ["Sc", 0.6372, 0.7001, 0.7032], ["O", 0.0817, 0.3937, 0.7516], ["N", 0.344, 0.294, 0.8335], ["N", 0.3304, 0.3452, 0.7158], ["N", 0.5198, 0.5388, 0.9585], ["Sc", 0.3402, 0.4558, 0.9352], ["O", 0.1531, 0.7019, 0.9017], ["O", 0.4967, 0.1723, 0.8544], ["Sc", 0.5927, 0.5053, 0.8127], ["O", 0.6519, 0.1435, 0.763], ["Sc", 0.1758, 0.1803, 0.6865], ["O", 0.0439, 0.3902, 0.9114], ["O", 0.9856, 0.782, 0.8537], ["N", 0.6888, 0.3764, 0.6651], ["O", 0.8375, 0.2192, 0.8052], ["Sc", 0.9555, 0.7181, 0.8109], ["Sc", 0.9971, 0.662, 0.9351], ["N", 0.9872, 0.4924, 0.9575], ["N", 0.1998, 0.8302, 0.6683], ["Sc", 0.7025, 0.3391, 0.7503], ["Sc", 0.4987, 0.0081, 0.8766], ["O", 0.964, 0.8106, 0.9109], ["O", 0.1671, 0.0334, 0.7225], ["O", 0.4913, 0.0191, 0.6647], ["O", 0.6257, 0.9158, 0.7897], ["N", 0.17, 0.8274, 0.9581], ["O", 0.5378, 0.2472, 0.7214], ["O", 0.495, 0.8478, 0.9056], ["O", 0.6386, 0.658, 0.9094], ["O", 0.2239, 0.9957, 0.8233], ["Sc", 0.4601, 0.8303, 0.6895], ["Be", 0.1786, 0.9785, 0.9549], ["Sc", 0.0105, 0.3503, 0.6862], ["Sc", 0.8244, 0.3959, 0.8163], ["N", 0.8309, 0.3239, 0.8591], ["Sc", 0.5591, 0.7527, 0.8736], ["O", 0.1574, 0.5547, 0.7053], ["O", 0.6496, 0.1528, 0.9081], ["Be", 0.7435, 0.0924, 0.7805], ["N", 0.5197, 0.3269, 0.9082], ["N", 0.8388, 0.1905, 0.6634], ["O", 0.0219, 0.7178, 0.7236]]}, "definitions": "The barrier for holes is the channel's valence edge less the insulator's, and that for electrons is the insulator's conduction edge less the channel's. By our own rule, the glass's valence edge passes over one filled level for every 20 anions, which in oxides usually puts it 0.2 to 0.7 eV under the highest, and with nitrogen can put it further. Its conduction edge passes over up to as many empty levels that are spread over fewer than ten atoms.", "run_times": ["r²SCAN and HSE06 on the channel's crystal (4 atoms): 11 s on 16 vCPUs (Intel Xeon).", "melt, quench and vibrations of the glass with PET-MAD, 6 runs (124 atoms): 1,016 to 3,190 s each on 4 vCPUs (AMD EPYC, Intel Xeon).", "r²SCAN relaxation of the glass in the DFT code, 6 runs (124 atoms): 239 to 608 s each on 16 vCPUs (Intel Xeon).", "levels of the glass in the DFT code, once with HSE06 and twice with dielectric-dependent PBE0, 6 runs (124 atoms): 340 to 691 s each on 16 vCPUs (Intel Xeon).", "melt and quench of the insulator on the channel with PET-MAD, 10 runs (304 atoms): 1,452 to 1,900 s each on 16 vCPUs (AMD EPYC).", "r²SCAN relaxation of the stack in the DFT code, 10 runs (394 atoms): 352 to 1,134 s each on 16 vCPUs (Intel Xeon)."]}